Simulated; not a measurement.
{"formula": "Sc2TiGaC", "space_group": "P4/mmm", "property": "Bader charges", "method": {"name": "r²SCAN, with Bader's analysis of the density", "program": "our DFT code", "known_error": "In our tests on over 100 crystals, our DFT code's and VASP's mean charges of an element differed by 0.01 e in the median, and by about 0.3 e at most, in perchlorates, where our DFT code's match a calculation with all the electrons."}, "notes": ["A Bader charge is not an oxidation state: in a salt it's usually smaller, and in an alloy it also counts how the atoms share the space.", "Our own script averages the atoms' charges, and gives any maximum of the density on a bond between two like atoms of a non-metal or metalloid to those atoms.", "Electrons between the atoms, as in an electride, count as an atom's unless the density has a maximum there."], "values": {"mean_charges_e": {"Sc": 1.54, "Ti": 1.28, "Ga": -2.02, "C": -2.34}, "mean_basin_volumes_Å3": {"Sc": 11.2, "Ti": 12.5, "Ga": 31.9, "C": 15.9}}, "structure": {"cell": {"a": 4.432, "c": 4.206}, "sites": [["Sc", "2e", 0, 0.5, 0.5], ["Ti", "1a", 0, 0, 0], ["Ga", "1c", 0.5, 0.5, 0], ["C", "1b", 0, 0, 0.5]], "relaxed_in": "r²SCAN", "starting_structure": "a calculated one from the Alexandria database"}, "ground_state": {"method": "r²SCAN", "program": "our DFT code", "energy_above_hull_meV_per_atom": 52, "magnetic_order": "none"}, "run_times": {"this_property": ["Our DFT code, r²SCAN single point with Bader charges (5 atoms, 1,024 k-points): 13 s on 4 vCPUs (AMD EPYC)."]}}